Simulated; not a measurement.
{"material": "YRh₅ on 3C-SiC(001)", "family": "contacts to silicon carbide", "design": {"semiconductor": "3C-SiC", "face": "(001)", "contact": "YRh5"}, "name": "YRh₅ on 3C-SiC(001)", "semiconductor": "3C-SiC", "semiconductor_face": "(001)", "contact": "YRh5", "contact_structure": "relaxed from COD 1523668", "contact_space_group": "P6/mmm", "spin": "none, so any magnetic order is left out", "terminating_element": null, "segregated_element": null, "method": "Periodic cells of alternating semiconductor and contact, each with two interfaces and its own orientation of the contact, which takes the strain. The learned potential PET-MAD chose each cell's endings and arrangement. Our DFT code then relaxed all but the semiconductor's middle in r²SCAN (PAW, 480 eV). A barrier joins r²SCAN's Fermi level to the bulk's HSE06 band edges through the electrostatic potential in that middle, with spin–orbit coupling in the valence edge. It and the interface energy are means of the cell's two interfaces. The interface energy is against the bulk semiconductor and the strained contact, whose strain energy is the learned potential's, at the chemical potentials given, which are in the middle of any range that is left free, and against the pure element for any added atoms. That with no reservoir has each cell at the potentials that favour it least, of those that the two crystals allow. A relaxation has settled once its forces are under 0.12 eV/Å and the next step promises under 0.03 eV, or once they are under 0.35 eV/Å and two steps have gained under 0.03 eV.", "check_against_measurements": {"summary": "This method failed its comparison with measurements on such contacts. Against 8 published barriers of cleanly laid or reacted contacts on bare 6H-SiC, it was 0.39 eV off (root mean square), and 0.18 eV too high on average. Seven more, on oxygen-covered 3C-SiC, were 0.71 eV too low. Over all 15, the difference between two contacts was 0.51 eV off, which is worse than the 0.41 eV of predicting none, and had the right sign in only 12 of 23 pairs that differ by 0.2 eV or more. Most compounds, and interface energies, are unchecked. The calculated gaps are 0.11 to 0.14 eV under the measured ones in Hara's thesis (Kyoto University). So these values are this method's, and aren't known to be a real contact's.", "properties": {}}, "notes": ["every interface is clean and at 0 K; the search lets the outer 3 to 4 Å of each crystal mix, which for a reactive metal can take up most or all of the contact, as that may be only 11 Å thick", "the search is short and can miss the lowest arrangement, and the barriers have no image lowering or band bending", "the k-mesh is shifted to leave out the zone's centre, so states at a band's very edge aren't sampled; a negative barrier means that the Fermi level lies in the band, and its size is rough", "VASP supplied the band edges' small steps from the k-mesh to the true extrema, and the spin–orbit shift"], "electron_barrier_eV": 0.65, "hole_barrier_eV": 1.57, "hse06_band_gap_eV": 2.22, "interface_energy_J_per_m2": 0.46, "interface_energy_with_no_reservoir_J_per_m2": 0.91, "values_are": "means over the cells", "cells_without_a_result": 0, "barrier_standard_error_eV": 0.19, "barrier_standard_error_is": "from the 0.27 eV by which such a contact's cells usually scatter", "chemical_potentials_against_the_elements_eV": {"Si": -0.36, "C": -0.36, "Y": -0.98, "Rh": -0.2}, "cells": [{"contact_face": "(10-10)", "contact_strains_percent": [2.4, -2.9], "area_angstrom2": 66.3, "formula": "C63Rh51Si73Y9", "electron_barrier_eV": 0.62, "hole_barrier_eV": 1.6, "interface_energy_J_per_m2": 0.22, "k_mesh": [4, 4, 1], "largest_force_eV_per_angstrom": 0.053, "relaxation_settled": true, "thickest_mixed_layer_angstrom": 0.8, "contact_atoms": 60, "contact_atoms_over_3.6_angstrom_from_the_semiconductors": 35, "structure_from_the_learned_potential": {"lattice_angstrom": [[3.079, 6.157, 0.0], [-9.236, 3.079, 0.0], [4.154, 0.844, 37.086]], "species": ["Y", "Y", "Y", "Rh", "Rh", "Rh", "Si", "Si", "Rh", "Rh", "Rh", "Rh", "Rh", "Rh", "Rh", "Rh", "Si", "Si", "Si", "Si", "Si", "Si", "Si", "C", "C", "C", "C", "C", "C", "C", "Si", "Si", "Si", "Si", "Si", "Si", "Si", "C", "C", "C", "C", "C", "C", "C", "Si", "Si", "Si", "Si", "Si", "Si", "Si", "C", "C", "C", "C", "C", "C", "C", "Si", "Si", "Si", "Si", "Si", "Si", "Si", "C", "C", "C", "C", "C", "C", "C", "Si", "Si", "Si", "Si", "Si", "Si", "Si", "C", "C", "C", "C", "C", "C", "C", "Si", "Si", "Si", "Si", "Si", "Si", "Si", "C", "C", "C", "C", "C", "C", "C", "Si", "Si", "Si", "Si", "Si", "Si", "Si", "C", "C", "C", "C", "C", "C", "C", "Si", "Si", "Si", "Si", "Si", "Si", "Si", "C", "C", "C", "C", "C", "C", "C", "Si", "Si", "Si", "Si", "Si", "Si", "Si", "C", "C", "C", "C", "C", "C", "C", "Si", "Si", "Si", "Si", "Si", "Si", "Si", "Rh", "Rh", "Rh", "Rh", "Rh", "Rh", "Rh", "Rh", "Rh", "Si", "Rh", "Rh", "Rh", "Rh", "Y", "Y", "Y", "Rh", "Rh", "Rh", "Rh", "Rh", "Rh", "Rh", "Rh", "Rh", "Rh", "Rh", "Rh", "Y", "Y", "Y", "Rh", "Rh", "Rh", "Rh", "Rh", "Rh", "Rh", "Rh", "Rh", "Rh", "Rh", "Rh", "Rh", "Rh", "Rh"], "cartesian_positions_angstrom": [[-3.114, 1.602, -15.044], [-4.325, 6.546, -14.503], [1.162, 2.746, -14.516], [-1.52, 4.602, -14.517], [2.34, 5.723, -14.408], [-5.6, 3.559, -14.379], [-1.608, 2.883, -12.844], [-1.481, 6.366, -12.864], [0.917, 6.78, -12.408], [-4.053, 2.514, -12.441], [0.327, 1.3, -12.157], [-3.416, 7.935, -12.158], [-6.3, 7.665, -12.152], [-6.031, 4.727, -12.137], [-3.035, 4.831, -12.116], [-0.043, 4.423, -12.118], [-1.323, 1.482, -10.407], [-1.75, 7.765, -10.42], [-4.774, 7.695, -10.353], [-7.554, 4.63, -10.349], [-1.538, 4.623, -10.357], [-4.599, 4.667, -10.352], [1.519, 4.581, -10.353], [-1.536, 3.044, -9.308], [-1.542, 6.203, -9.314], [1.563, 6.151, -9.258], [-4.64, 3.093, -9.266], [-7.697, 3.082, -9.244], [-4.633, 6.18, -9.224], [-7.684, 6.147, -9.224], [-3.082, 3.061, -8.204], [0.002, 6.183, -8.204], [0.003, 3.073, -8.176], [-3.08, 6.175, -8.18], [-6.165, 3.081, -8.157], [-9.227, 3.082, -8.153], [-6.158, 6.161, -8.138], [-0.01, 4.632, -7.11], [-3.072, 4.613, -7.113], [-3.079, 1.543, -7.091], [-3.075, 7.698, -7.074], [-0.006, 1.546, -7.073], [-6.158, 4.617, -7.065], [-6.157, 7.704, -7.063], [-1.542, 4.621, -6.003], [-4.61, 4.614, -5.995], [1.53, 4.625, -5.995], [-4.615, 1.539, -5.99], [-1.544, 1.544, -5.989], [-7.699, 4.622, -5.983], [-4.616, 7.697, -5.982], [-1.54, 3.085, -4.904], [-1.539, 6.156, -4.904], [-7.7, 6.164, -4.9], [1.535, 6.16, -4.901], [-4.614, 3.078, -4.901], [-4.615, 6.154, -4.901], [-7.696, 3.082, -4.894], [0.0, 0.0, -3.81], [0.0, 3.079, -3.81], [-6.157, 3.079, -3.81], [-6.157, 6.157, -3.81], [0.0, 6.157, -3.81], [-3.079, 3.079, -3.81], [-3.079, 6.157, -3.81], [0.0, 1.539, -2.721], [0.0, 4.618, -2.721], [-6.157, 4.618, -2.721], [-6.157, 7.696, -2.721], [-3.079, 1.539, -2.721], [-3.079, 4.618, -2.721], [-3.079, 7.696, -2.721], [-4.618, 7.696, -1.633], [-7.696, 4.618, -1.633], [-4.618, 1.539, -1.633], [-4.618, 4.618, -1.633], [1.539, 4.618, -1.633], [-1.539, 1.539, -1.633], [-1.539, 4.618, -1.633], [-7.696, 3.079, -0.544], [-7.696, 6.157, -0.544], [-4.618, 3.079, -0.544], [-4.618, 6.157, -0.544], [1.539, 6.157, -0.544], [-1.539, 3.079, -0.544], [-1.539, 6.157, -0.544], [-3.079, 6.157, 0.544], [-6.157, 3.079, 0.544], [0.0, 6.157, 0.544], [-3.079, 3.079, 0.544], [-6.157, 6.157, 0.544], [0.0, 0.0, 0.544], [0.0, 3.079, 0.544], [-3.079, 7.696, 1.633], [-6.157, 4.618, 1.633], [-3.079, 1.539, 1.633], [-3.079, 4.618, 1.633], [-6.157, 7.696, 1.633], [0.0, 1.539, 1.633], [0.0, 4.618, 1.633], [-1.539, 4.618, 2.721], [-4.618, 1.539, 2.721], [1.539, 4.618, 2.721], [-1.539, 1.539, 2.721], [-4.618, 4.618, 2.721], [-4.618, 7.696, 2.721], [-7.696, 4.618, 2.721], [-1.539, 6.157, 3.81], [-4.618, 3.079, 3.81], [1.539, 6.157, 3.81], [-1.539, 3.079, 3.81], [-4.618, 6.157, 3.81], [-7.696, 3.079, 3.81], [1.539, 3.079, 3.81], [-0.0, 3.08, 4.9], [0.005, 6.159, 4.903], [-6.162, 6.153, 4.9], [-0.001, 0.002, 4.901], [-3.073, 3.072, 4.9], [-3.077, 6.152, 4.896], [-6.16, 3.074, 4.898], [-3.069, 4.61, 5.986], [-6.158, 7.697, 5.987], [-3.08, 7.691, 5.989], [0.0, 4.62, 5.992], [-6.176, 4.611, 5.993], [-0.002, 1.544, 5.996], [-3.06, 1.537, 6.006], [-4.62, 4.606, 7.047], [-1.536, 7.676, 7.068], [-4.622, 7.681, 7.074], [1.542, 4.618, 7.075], [-1.534, 4.628, 7.086], [-7.718, 4.616, 7.101], [-1.514, 1.556, 7.113], [-4.616, 3.061, 8.115], [-4.615, 6.13, 8.128], [1.528, 3.083, 8.171], [-1.544, 6.152, 8.192], [1.559, 6.16, 8.173], [-7.718, 3.062, 8.197], [-1.517, 3.113, 8.226], [-6.134, 3.01, 9.23], [-6.138, 6.038, 9.252], [-3.107, 3.158, 9.254], [-3.119, 6.146, 9.287], [0.019, 6.242, 9.277], [-6.16, 9.041, 9.321], [0.023, 3.316, 9.358], [-5.883, 4.374, 11.015], [-3.158, 7.666, 11.049], [-3.431, 1.681, 11.008], [-6.082, 7.429, 11.045], [-3.357, 4.608, 11.076], [0.439, 5.003, 11.15], [1.171, 2.463, 11.158], [-0.822, 0.75, 11.284], [-1.318, 3.138, 11.629], [-1.631, 5.993, 11.788], [-7.793, 3.149, 12.317], [-5.383, 3.198, 13.352], [2.269, 5.351, 13.398], [-1.69, 4.676, 13.668], [-4.595, 6.185, 13.441], [-2.897, 1.529, 13.82], [0.734, 2.542, 13.83], [-3.684, 4.063, 15.22], [0.401, 5.156, 15.215], [-7.665, 2.597, 14.764], [-5.344, 2.158, 15.844], [-1.342, 3.166, 15.895], [-6.572, 7.196, 15.665], [-1.87, 5.639, 16.12], [-0.644, 0.59, 15.724], [-6.134, 4.593, 15.558], [-4.18, 6.546, 16.288], [-3.078, 1.223, 16.658], [1.011, 2.425, 16.731], [-7.75, 2.83, 17.865], [-3.578, 3.95, 18.265], [0.379, 4.855, 18.178], [-2.198, 7.134, 18.132], [-1.094, 1.815, 18.066], [-5.978, 5.873, 17.976], [-4.159, 6.715, 19.672], [-3.122, 1.234, 19.549], [1.101, 2.191, 19.321], [-5.765, 4.723, 20.317], [-1.946, 5.688, 20.442], [-0.783, 0.59, 20.306], [-5.267, 2.171, 20.507], [-1.313, 3.16, 20.302], [-6.564, 7.252, 20.172], [-7.679, 2.849, 20.902], [-3.583, 3.906, 21.467], [0.446, 5.102, 21.096]]}, "structure_relaxed_in_r2scan": {"lattice_angstrom": [[3.079, 6.157, 0.0], [-9.236, 3.079, 0.0], [4.172, 0.805, 37.112]], "species": ["Y", "Y", "Y", "Rh", "Rh", "Rh", "Si", "Si", "Rh", "Rh", "Rh", "Rh", "Rh", "Rh", "Rh", "Rh", "Si", "Si", "Si", "Si", "Si", "Si", "Si", "C", "C", "C", "C", "C", "C", "C", "Si", "Si", "Si", "Si", "Si", "Si", "Si", "C", "C", "C", "C", "C", "C", "C", "Si", "Si", "Si", "Si", "Si", "Si", "Si", "C", "C", "C", "C", "C", "C", "C", "Si", "Si", "Si", "Si", "Si", "Si", "Si", "C", "C", "C", "C", "C", "C", "C", "Si", "Si", "Si", "Si", "Si", "Si", "Si", "C", "C", "C", "C", "C", "C", "C", "Si", "Si", "Si", "Si", "Si", "Si", "Si", "C", "C", "C", "C", "C", "C", "C", "Si", "Si", "Si", "Si", "Si", "Si", "Si", "C", "C", "C", "C", "C", "C", "C", "Si", "Si", "Si", "Si", "Si", "Si", "Si", "C", "C", "C", "C", "C", "C", "C", "Si", "Si", "Si", "Si", "Si", "Si", "Si", "C", "C", "C", "C", "C", "C", "C", "Si", "Si", "Si", "Si", "Si", "Si", "Si", "Rh", "Rh", "Rh", "Rh", "Rh", "Rh", "Rh", "Rh", "Rh", "Si", "Rh", "Rh", "Rh", "Rh", "Y", "Y", "Y", "Rh", "Rh", "Rh", "Rh", "Rh", "Rh", "Rh", "Rh", "Rh", "Rh", "Rh", "Rh", "Y", "Y", "Y", "Rh", "Rh", "Rh", "Rh", "Rh", "Rh", "Rh", "Rh", "Rh", "Rh", "Rh", "Rh", "Rh", "Rh", "Rh"], "cartesian_positions_angstrom": [[-3.108, 1.435, -15.066], [-4.161, 6.614, -14.679], [1.351, 2.817, -14.396], [-1.523, 4.627, -14.513], [2.542, 5.827, -14.441], [-5.757, 3.389, -14.409], [-1.614, 2.869, -12.873], [-1.47, 6.356, -12.832], [0.972, 6.744, -12.414], [-4.06, 2.494, -12.421], [0.328, 1.314, -12.192], [-3.405, 7.902, -12.197], [-6.313, 7.734, -12.178], [-5.981, 4.597, -12.17], [-3.026, 4.823, -12.104], [-0.067, 4.414, -12.096], [-1.323, 1.484, -10.4], [-1.756, 7.756, -10.4], [-4.764, 7.684, -10.362], [-7.537, 4.621, -10.366], [-1.546, 4.617, -10.33], [-4.606, 4.639, -10.336], [1.54, 4.593, -10.352], [-1.536, 3.037, -9.295], [-1.544, 6.199, -9.295], [1.566, 6.152, -9.246], [-4.64, 3.08, -9.241], [-7.694, 3.076, -9.248], [-4.635, 6.167, -9.224], [-7.671, 6.144, -9.232], [-3.08, 3.048, -8.188], [0.006, 6.185, -8.192], [0.013, 3.066, -8.178], [-3.087, 6.169, -8.171], [-6.171, 3.074, -8.147], [-9.22, 3.082, -8.15], [-6.155, 6.156, -8.137], [-0.005, 4.625, -7.108], [-3.07, 4.607, -7.104], [-3.079, 1.538, -7.076], [-3.076, 7.692, -7.065], [-0.0, 1.544, -7.069], [-6.159, 4.613, -7.06], [-6.155, 7.7, -7.061], [-1.537, 4.617, -6.002], [-4.611, 4.614, -5.993], [1.533, 4.623, -5.993], [-4.615, 1.537, -5.984], [-1.54, 1.541, -5.987], [-7.698, 4.618, -5.98], [-4.616, 7.695, -5.98], [-1.539, 3.081, -4.902], [-1.539, 6.152, -4.902], [-7.699, 6.161, -4.9], [1.536, 6.159, -4.899], [-4.614, 3.078, -4.898], [-4.616, 6.154, -4.899], [-7.697, 3.078, -4.893], [0.0, 0.0, -3.81], [0.0, 3.079, -3.81], [-6.157, 3.079, -3.81], [-6.157, 6.157, -3.81], [0.0, 6.157, -3.81], [-3.079, 3.079, -3.81], [-3.079, 6.157, -3.81], [0.0, 1.539, -2.721], [0.0, 4.618, -2.721], [-6.157, 4.618, -2.721], [-6.157, 7.696, -2.721], [-3.079, 1.539, -2.721], [-3.079, 4.618, -2.721], [-3.079, 7.696, -2.721], [-4.618, 7.696, -1.633], [-7.696, 4.618, -1.633], [-4.618, 1.539, -1.633], [-4.618, 4.618, -1.633], [1.539, 4.618, -1.633], [-1.539, 1.539, -1.633], [-1.539, 4.618, -1.633], [-7.696, 3.079, -0.544], [-7.696, 6.157, -0.544], [-4.618, 3.079, -0.544], [-4.618, 6.157, -0.544], [1.539, 6.157, -0.544], [-1.539, 3.079, -0.544], [-1.539, 6.157, -0.544], [-3.079, 6.157, 0.544], [-6.157, 3.079, 0.544], [0.0, 6.157, 0.544], [-3.079, 3.079, 0.544], [-6.157, 6.157, 0.544], [0.0, 0.0, 0.544], [0.0, 3.079, 0.544], [-3.079, 7.696, 1.633], [-6.157, 4.618, 1.633], [-3.079, 1.539, 1.633], [-3.079, 4.618, 1.633], [-6.157, 7.696, 1.633], [0.0, 1.539, 1.633], [0.0, 4.618, 1.633], [-1.539, 4.618, 2.721], [-4.618, 1.539, 2.721], [1.539, 4.618, 2.721], [-1.539, 1.539, 2.721], [-4.618, 4.618, 2.721], [-4.618, 7.696, 2.721], [-7.696, 4.618, 2.721], [-1.539, 6.157, 3.81], [-4.618, 3.079, 3.81], [1.539, 6.157, 3.81], [-1.539, 3.079, 3.81], [-4.618, 6.157, 3.81], [-7.696, 3.079, 3.81], [1.539, 3.079, 3.81], [-0.0, 3.08, 4.9], [0.006, 6.161, 4.9], [-6.162, 6.154, 4.898], [-0.002, 0.002, 4.899], [-3.074, 3.074, 4.901], [-3.079, 6.156, 4.895], [-6.161, 3.077, 4.9], [-3.071, 4.618, 5.978], [-6.157, 7.696, 5.982], [-3.078, 7.691, 5.988], [0.001, 4.624, 5.985], [-6.174, 4.615, 5.989], [-0.003, 1.543, 5.99], [-3.062, 1.537, 6.003], [-4.62, 4.611, 7.047], [-1.532, 7.685, 7.072], [-4.625, 7.678, 7.073], [1.542, 4.616, 7.067], [-1.534, 4.639, 7.074], [-7.72, 4.615, 7.091], [-1.514, 1.559, 7.104], [-4.607, 3.07, 8.116], [-4.625, 6.129, 8.136], [1.522, 3.081, 8.16], [-1.538, 6.16, 8.194], [1.567, 6.16, 8.161], [-7.714, 3.059, 8.183], [-1.522, 3.129, 8.2], [-6.135, 3.021, 9.217], [-6.165, 6.036, 9.264], [-3.089, 3.182, 9.262], [-3.122, 6.152, 9.293], [0.04, 6.225, 9.276], [-6.155, 9.042, 9.319], [0.01, 3.317, 9.333], [-5.923, 4.353, 11.015], [-3.176, 7.697, 11.064], [-3.462, 1.685, 10.985], [-6.032, 7.428, 11.073], [-3.394, 4.62, 11.111], [0.435, 5.019, 11.173], [1.163, 2.508, 11.14], [-0.77, 0.726, 11.284], [-1.332, 3.115, 11.448], [-1.646, 5.975, 11.732], [-7.788, 3.131, 12.394], [-5.35, 3.245, 13.323], [2.287, 5.347, 13.39], [-1.584, 4.658, 13.593], [-4.444, 6.248, 13.519], [-2.926, 1.472, 13.768], [0.822, 2.566, 13.823], [-3.599, 3.921, 15.087], [0.422, 5.159, 15.202], [-7.636, 2.678, 14.851], [-5.371, 2.211, 15.954], [-1.278, 3.18, 15.876], [-6.552, 7.224, 15.692], [-1.906, 5.668, 15.984], [-0.626, 0.611, 15.697], [-6.006, 4.658, 15.595], [-4.173, 6.611, 16.362], [-3.092, 1.246, 16.613], [1.07, 2.381, 16.719], [-7.723, 2.797, 18.067], [-3.59, 3.944, 18.087], [0.462, 4.941, 18.175], [-2.217, 7.009, 18.182], [-1.055, 1.792, 18.012], [-5.962, 5.94, 17.987], [-4.084, 6.388, 19.827], [-3.098, 1.35, 19.426], [1.037, 2.361, 19.301], [-5.953, 4.559, 20.177], [-1.688, 5.717, 20.484], [-0.791, 0.506, 20.271], [-5.237, 2.12, 20.516], [-1.313, 3.121, 20.268], [-6.44, 7.215, 20.268], [-7.634, 2.712, 21.05], [-3.6, 4.066, 21.141], [0.521, 4.851, 21.248]]}}, {"contact_face": "(11-20)", "contact_strains_percent": [1.5, -3.0], "area_angstrom2": 75.8, "formula": "C72Rh50Si81Y10", "electron_barrier_eV": 0.68, "hole_barrier_eV": 1.54, "interface_energy_J_per_m2": 0.7, "rough_electron_barriers_at_the_semiconductors_upper_and_lower_faces_from_the_field_in_its_middle_eV": [0.49, 0.86], "k_mesh": [4, 4, 1], "largest_force_eV_per_angstrom": 0.096, "relaxation_settled": true, "thickest_mixed_layer_angstrom": 1.2, "contact_atoms": 60, "contact_atoms_over_3.6_angstrom_from_the_semiconductors": 34, "structure_from_the_learned_potential": {"lattice_angstrom": [[6.157, 6.157, 0.0], [-6.157, 6.157, 0.0], [-0.382, 4.284, 34.411]], "species": ["Rh", "Rh", "Rh", "Rh", "Y", "Rh", "Rh", "Y", "Rh", "Rh", "Rh", "Rh", "Si", "Y", "Y", "Rh", "Rh", "Rh", "Rh", "Rh", "Rh", "Si", "Si", "Si", "Si", "Si", "Si", "Si", "Si", "C", "C", "C", "C", "C", "C", "C", "C", "Si", "Si", "Si", "Si", "Si", "Si", "Si", "Si", "C", "C", "C", "C", "C", "C", "C", "C", "Si", "Si", "Si", "Si", "Si", "Si", "Si", "Si", "C", "C", "C", "C", "C", "C", "C", "C", "Si", "Si", "Si", "Si", "Si", "Si", "Si", "Si", "C", "C", "C", "C", "C", "C", "C", "C", "Si", "Si", "Si", "Si", "Si", "Si", "Si", "Si", "C", "C", "C", "C", "C", "C", "C", "C", "Si", "Si", "Si", "Si", "Si", "Si", "Si", "Si", "C", "C", "C", "C", "C", "C", "C", "C", "Si", "Si", "Si", "Si", "Si", "Si", "Si", "Si", "C", "C", "C", "C", "C", "C", "C", "C", "Si", "Si", "Si", "Si", "Si", "Si", "Si", "Si", "C", "C", "C", "C", "C", "C", "C", "C", "Si", "Si", "Si", "Si", "Si", "Si", "Si", "Si", "C", "C", "C", "C", "C", "C", "C", "C", "Si", "Si", "Si", "Si", "Si", "Si", "Si", "Si", "Rh", "Rh", "Rh", "Rh", "Rh", "Rh", "Rh", "Rh", "Rh", "Rh", "Y", "Y", "Rh", "Rh", "Rh", "Rh", "Rh", "Rh", "Rh", "Rh", "Rh", "Rh", "Y", "Y", "Rh", "Rh", "Rh", "Rh", "Rh", "Rh", "Rh", "Rh", "Rh", "Rh", "Y", "Y", "Rh", "Rh", "Rh", "Rh"], "cartesian_positions_angstrom": [[-2.925, 7.51, -16.075], [0.174, 10.56, -15.01], [0.719, 0.99, -15.033], [-0.485, 7.902, -14.944], [1.853, 6.096, -14.94], [-3.366, 4.988, -14.964], [3.701, 3.796, -14.807], [-1.585, 2.687, -14.849], [1.371, 3.257, -13.798], [-1.103, 5.551, -13.789], [1.79, 8.843, -13.731], [4.802, 5.991, -13.54], [-5.046, 5.695, -13.225], [-2.915, 7.511, -13.083], [-0.474, 9.644, -12.424], [-3.158, 4.488, -12.233], [0.111, 1.581, -12.19], [2.938, 4.69, -12.174], [3.162, 7.468, -12.138], [0.245, 7.11, -12.164], [0.045, 4.347, -11.991], [-1.606, 4.602, -10.384], [1.566, 10.777, -10.392], [-1.468, 1.572, -10.397], [-4.521, 7.729, -10.402], [-1.632, 7.629, -10.405], [1.588, 7.648, -10.369], [4.437, 4.73, -10.314], [1.568, 4.654, -10.293], [-1.54, 9.243, -9.32], [-4.615, 6.165, -9.296], [1.539, 9.221, -9.286], [-1.547, 3.078, -9.255], [-1.553, 6.137, -9.253], [1.556, 3.078, -9.237], [4.614, 6.216, -9.227], [1.551, 6.173, -9.198], [-0.005, 9.241, -8.209], [-3.088, 6.153, -8.178], [3.074, 9.233, -8.178], [0.0, 3.079, -8.175], [0.011, 0.01, -8.187], [-3.067, 9.234, -8.174], [-0.012, 6.16, -8.164], [3.085, 6.182, -8.131], [0.004, 10.776, -7.102], [-0.012, 7.71, -7.091], [-3.086, 4.616, -7.086], [-3.076, 7.694, -7.084], [0.003, 1.541, -7.082], [-0.004, 4.618, -7.08], [3.092, 4.618, -7.078], [3.073, 7.714, -7.059], [-1.544, 4.618, -5.992], [1.537, 10.774, -5.995], [1.54, 4.618, -5.993], [-1.541, 7.698, -5.992], [1.54, 1.542, -5.992], [-1.53, 10.775, -5.993], [1.528, 7.704, -5.988], [-1.536, 1.544, -5.985], [-1.538, 3.082, -4.897], [-1.54, 6.158, -4.901], [-4.619, 6.157, -4.903], [1.54, 3.081, -4.9], [1.537, 6.159, -4.902], [1.535, 9.239, -4.897], [-1.538, 9.237, -4.9], [4.62, 6.158, -4.9], [0.0, 0.0, -3.81], [0.0, 3.079, -3.81], [-3.079, 3.079, -3.81], [-3.079, 6.157, -3.81], [3.079, 3.079, -3.81], [3.079, 6.157, -3.81], [0.0, 6.157, -3.81], [0.0, 9.236, -3.81], [0.0, 1.539, -2.721], [0.0, 4.618, -2.721], [-3.079, 4.618, -2.721], [-3.079, 7.696, -2.721], [3.079, 4.618, -2.721], [3.079, 7.696, -2.721], [0.0, 7.696, -2.721], [0.0, 10.775, -2.721], [1.539, 10.775, -1.633], [1.539, 1.539, -1.633], [4.618, 7.696, -1.633], [-1.539, 4.618, -1.633], [-1.539, 7.696, -1.633], [4.618, 4.618, -1.633], [1.539, 4.618, -1.633], [1.539, 7.696, -1.633], [-4.618, 6.157, -0.544], [1.539, 3.079, -0.544], [-1.539, 3.079, -0.544], [-1.539, 6.157, -0.544], [-1.539, 9.236, -0.544], [4.618, 6.157, -0.544], [1.539, 6.157, -0.544], [1.539, 9.236, -0.544], [-3.079, 3.079, 0.544], [-3.079, 6.157, 0.544], [0.0, 0.0, 0.544], [0.0, 3.079, 0.544], [0.0, 6.157, 0.544], [0.0, 9.236, 0.544], [3.079, 3.079, 0.544], [3.079, 6.157, 0.544], [-3.079, 4.618, 1.633], [-3.079, 7.696, 1.633], [0.0, 1.539, 1.633], [0.0, 4.618, 1.633], [0.0, 7.696, 1.633], [0.0, 10.775, 1.633], [3.079, 4.618, 1.633], [3.079, 7.696, 1.633], [4.618, 7.696, 2.721], [-1.539, 4.618, 2.721], [-4.618, 4.618, 2.721], [1.539, 1.539, 2.721], [1.539, 4.618, 2.721], [1.539, 7.696, 2.721], [-1.539, 7.696, 2.721], [4.618, 4.618, 2.721], [-1.539, 3.079, 3.81], [-1.539, 6.157, 3.81], [-4.618, 6.157, 3.81], [1.539, 3.079, 3.81], [1.539, 6.157, 3.81], [1.539, 9.236, 3.81], [-1.539, 9.236, 3.81], [4.618, 6.157, 3.81], [0.001, 0.002, 4.895], [-0.004, 3.083, 4.904], [-3.081, 3.066, 4.901], [-3.071, 6.152, 4.893], [3.078, 3.083, 4.888], [3.072, 6.165, 4.899], [-0.002, 6.152, 4.904], [0.008, 9.226, 4.894], [-3.054, 7.7, 5.969], [0.024, 10.769, 5.974], [-0.012, 1.549, 5.997], [3.067, 4.631, 5.979], [-3.065, 4.601, 5.983], [0.01, 7.685, 5.999], [-0.018, 4.62, 6.018], [3.047, 7.694, 6.023], [-1.527, 10.764, 7.018], [-4.588, 7.69, 7.032], [-1.52, 7.715, 7.076], [-4.586, 4.593, 7.068], [4.591, 7.697, 7.093], [1.531, 4.622, 7.086], [1.503, 7.675, 7.147], [-1.569, 4.611, 7.118], [1.592, 3.083, 8.113], [4.63, 6.141, 8.109], [-1.51, 9.262, 8.136], [-4.557, 6.144, 8.103], [-1.566, 6.199, 8.186], [1.487, 9.246, 8.216], [1.494, 6.113, 8.29], [-1.601, 3.046, 8.239], [3.19, 5.848, 9.24], [0.073, 2.84, 9.153], [-3.03, 9.318, 9.243], [-6.127, 6.068, 9.127], [-0.042, 9.472, 9.322], [-3.079, 6.3, 9.317], [2.829, 8.936, 9.479], [-0.156, 5.953, 9.416], [1.728, 6.942, 10.574], [-1.497, 4.042, 10.282], [3.668, 4.548, 11.082], [0.946, 1.356, 10.595], [0.19, 11.146, 11.129], [-2.714, 7.979, 11.08], [-0.316, 8.66, 11.455], [-3.437, 5.522, 11.446], [2.329, 9.164, 11.789], [-0.722, 6.147, 11.709], [1.097, 3.899, 11.921], [4.592, 7.358, 11.85], [0.93, 7.522, 13.43], [-1.843, 4.163, 13.003], [-1.432, 9.927, 13.452], [-4.732, 7.054, 13.063], [2.869, 5.612, 13.63], [-0.231, 2.545, 14.177], [2.369, 3.066, 14.374], [5.391, 6.126, 14.347], [0.277, 5.178, 14.321], [3.298, 8.2, 14.334], [-2.04, 6.942, 14.201], [1.47, 10.487, 14.188], [-2.287, 10.764, 15.892], [-4.922, 7.22, 15.625], [1.783, 6.673, 15.885], [-1.704, 4.052, 15.609], [-0.245, 8.655, 15.929], [-3.301, 5.628, 16.757], [-0.76, 6.193, 16.868], [2.254, 9.25, 16.689], [-2.753, 8.178, 16.827], [0.299, 11.177, 16.766], [1.018, 3.813, 16.86], [4.622, 7.439, 16.893], [0.937, 7.636, 18.155], [-1.884, 4.122, 18.249], [-1.346, 9.823, 18.159], [-4.814, 7.068, 18.173]]}, "structure_relaxed_in_r2scan": {"lattice_angstrom": [[6.157, 6.157, 0.0], [-6.157, 6.157, 0.0], [-0.431, 4.333, 34.431]], "species": ["Rh", "Rh", "Rh", "Rh", "Y", "Rh", "Rh", "Y", "Rh", "Rh", "Rh", "Rh", "Si", "Y", "Y", "Rh", "Rh", "Rh", "Rh", "Rh", "Rh", "Si", "Si", "Si", "Si", "Si", "Si", "Si", "Si", "C", "C", "C", "C", "C", "C", "C", "C", "Si", "Si", "Si", "Si", "Si", "Si", "Si", "Si", "C", "C", "C", "C", "C", "C", "C", "C", "Si", "Si", "Si", "Si", "Si", "Si", "Si", "Si", "C", "C", "C", "C", "C", "C", "C", "C", "Si", "Si", "Si", "Si", "Si", "Si", "Si", "Si", "C", "C", "C", "C", "C", "C", "C", "C", "Si", "Si", "Si", "Si", "Si", "Si", "Si", "Si", "C", "C", "C", "C", "C", "C", "C", "C", "Si", "Si", "Si", "Si", "Si", "Si", "Si", "Si", "C", "C", "C", "C", "C", "C", "C", "C", "Si", "Si", "Si", "Si", "Si", "Si", "Si", "Si", "C", "C", "C", "C", "C", "C", "C", "C", "Si", "Si", "Si", "Si", "Si", "Si", "Si", "Si", "C", "C", "C", "C", "C", "C", "C", "C", "Si", "Si", "Si", "Si", "Si", "Si", "Si", "Si", "C", "C", "C", "C", "C", "C", "C", "C", "Si", "Si", "Si", "Si", "Si", "Si", "Si", "Si", "Rh", "Rh", "Rh", "Rh", "Rh", "Rh", "Rh", "Rh", "Rh", "Rh", "Y", "Y", "Rh", "Rh", "Rh", "Rh", "Rh", "Rh", "Rh", "Rh", "Rh", "Rh", "Y", "Y", "Rh", "Rh", "Rh", "Rh", "Rh", "Rh", "Rh", "Rh", "Rh", "Rh", "Y", "Y", "Rh", "Rh", "Rh", "Rh"], "cartesian_positions_angstrom": [[-2.863, 7.482, -16.163], [0.216, 10.528, -15.021], [0.772, 0.945, -15.052], [-0.439, 7.884, -14.95], [1.845, 6.055, -14.955], [-3.335, 4.956, -14.953], [3.76, 3.778, -14.875], [-1.534, 2.662, -14.876], [1.472, 3.225, -13.781], [-1.08, 5.522, -13.803], [1.844, 8.816, -13.738], [4.83, 5.948, -13.575], [-5.056, 5.724, -13.21], [-2.885, 7.471, -13.061], [-0.46, 9.617, -12.464], [-3.252, 4.546, -12.216], [0.112, 1.577, -12.205], [2.988, 4.687, -12.163], [3.16, 7.39, -12.129], [0.159, 7.095, -12.122], [0.05, 4.31, -12.014], [-1.616, 4.618, -10.399], [1.482, 10.782, -10.356], [-1.48, 1.573, -10.398], [-4.506, 7.719, -10.393], [-1.64, 7.638, -10.372], [1.578, 7.651, -10.376], [4.582, 4.701, -10.295], [1.584, 4.65, -10.306], [-1.543, 9.227, -9.279], [-4.625, 6.173, -9.271], [1.533, 9.211, -9.277], [-1.551, 3.084, -9.267], [-1.557, 6.133, -9.244], [1.56, 3.083, -9.243], [4.623, 6.216, -9.224], [1.552, 6.163, -9.205], [-0.004, 9.224, -8.184], [-3.091, 6.148, -8.166], [3.073, 9.228, -8.176], [0.001, 3.084, -8.182], [0.01, 0.02, -8.164], [-3.071, 9.234, -8.161], [-0.012, 6.155, -8.164], [3.088, 6.178, -8.137], [0.004, 10.774, -7.091], [-0.01, 7.696, -7.077], [-3.086, 4.61, -7.08], [-3.08, 7.692, -7.075], [0.002, 1.552, -7.074], [-0.002, 4.615, -7.079], [3.093, 4.62, -7.073], [3.075, 7.708, -7.06], [-1.542, 4.615, -5.992], [1.536, 10.772, -5.991], [1.541, 4.617, -5.992], [-1.542, 7.695, -5.987], [1.539, 1.543, -5.987], [-1.53, 10.774, -5.989], [1.532, 7.699, -5.986], [-1.537, 1.546, -5.985], [-1.539, 3.081, -4.895], [-1.54, 6.155, -4.898], [-4.619, 6.157, -4.9], [1.541, 3.081, -4.897], [1.538, 6.157, -4.899], [1.536, 9.236, -4.896], [-1.538, 9.235, -4.897], [4.621, 6.158, -4.898], [0.0, 0.0, -3.81], [0.0, 3.079, -3.81], [-3.079, 3.079, -3.81], [-3.079, 6.157, -3.81], [3.079, 3.079, -3.81], [3.079, 6.157, -3.81], [0.0, 6.157, -3.81], [0.0, 9.236, -3.81], [0.0, 1.539, -2.721], [0.0, 4.618, -2.721], [-3.079, 4.618, -2.721], [-3.079, 7.696, -2.721], [3.079, 4.618, -2.721], [3.079, 7.696, -2.721], [0.0, 7.696, -2.721], [0.0, 10.775, -2.721], [1.539, 10.775, -1.633], [1.539, 1.539, -1.633], [4.618, 7.696, -1.633], [-1.539, 4.618, -1.633], [-1.539, 7.696, -1.633], [4.618, 4.618, -1.633], [1.539, 4.618, -1.633], [1.539, 7.696, -1.633], [-4.618, 6.157, -0.544], [1.539, 3.079, -0.544], [-1.539, 3.079, -0.544], [-1.539, 6.157, -0.544], [-1.539, 9.236, -0.544], [4.618, 6.157, -0.544], [1.539, 6.157, -0.544], [1.539, 9.236, -0.544], [-3.079, 3.079, 0.544], [-3.079, 6.157, 0.544], [0.0, 0.0, 0.544], [0.0, 3.079, 0.544], [0.0, 6.157, 0.544], [0.0, 9.236, 0.544], [3.079, 3.079, 0.544], [3.079, 6.157, 0.544], [-3.079, 4.618, 1.633], [-3.079, 7.696, 1.633], [0.0, 1.539, 1.633], [0.0, 4.618, 1.633], [0.0, 7.696, 1.633], [0.0, 10.775, 1.633], [3.079, 4.618, 1.633], [3.079, 7.696, 1.633], [4.618, 7.696, 2.721], [-1.539, 4.618, 2.721], [-4.618, 4.618, 2.721], [1.539, 1.539, 2.721], [1.539, 4.618, 2.721], [1.539, 7.696, 2.721], [-1.539, 7.696, 2.721], [4.618, 4.618, 2.721], [-1.539, 3.079, 3.81], [-1.539, 6.157, 3.81], [-4.618, 6.157, 3.81], [1.539, 3.079, 3.81], [1.539, 6.157, 3.81], [1.539, 9.236, 3.81], [-1.539, 9.236, 3.81], [4.618, 6.157, 3.81], [0.003, 0.001, 4.902], [-0.007, 3.077, 4.899], [-3.079, 3.072, 4.903], [-3.073, 6.152, 4.899], [3.08, 3.079, 4.887], [3.075, 6.165, 4.896], [-0.006, 6.155, 4.9], [0.004, 9.234, 4.898], [-3.058, 7.699, 5.973], [0.021, 10.774, 5.991], [-0.009, 1.545, 6.002], [3.073, 4.623, 5.964], [-3.066, 4.606, 5.991], [-0.003, 7.694, 5.987], [-0.028, 4.61, 5.991], [3.054, 7.697, 6.012], [-1.542, 10.775, 7.032], [-4.587, 7.685, 7.044], [-1.525, 7.722, 7.083], [-4.581, 4.588, 7.087], [4.592, 7.696, 7.093], [1.521, 4.612, 7.037], [1.497, 7.67, 7.112], [-1.556, 4.622, 7.117], [1.593, 3.089, 8.11], [4.594, 6.151, 8.128], [-1.523, 9.274, 8.14], [-4.556, 6.142, 8.126], [-1.532, 6.202, 8.198], [1.502, 9.219, 8.221], [1.484, 6.094, 8.17], [-1.576, 3.054, 8.227], [3.054, 6.025, 9.239], [0.072, 2.875, 9.176], [-3.04, 9.35, 9.258], [-6.162, 6.053, 9.15], [-0.037, 9.439, 9.324], [-3.046, 6.287, 9.336], [2.884, 8.874, 9.449], [-0.046, 6.011, 9.402], [1.801, 6.91, 10.98], [-1.514, 4.044, 10.312], [3.558, 4.654, 11.045], [1.033, 1.333, 10.547], [0.182, 11.141, 11.148], [-2.621, 8.015, 11.052], [-0.205, 8.632, 11.453], [-3.41, 5.595, 11.501], [2.394, 9.25, 11.751], [-0.632, 6.108, 11.724], [1.14, 3.858, 11.925], [4.625, 7.398, 11.842], [0.894, 7.554, 13.515], [-1.838, 4.182, 13.029], [-1.481, 9.92, 13.348], [-4.835, 7.06, 13.027], [2.842, 5.654, 13.65], [-0.244, 2.557, 14.205], [2.356, 3.065, 14.344], [5.372, 6.122, 14.284], [0.279, 5.172, 14.344], [3.29, 8.223, 14.326], [-2.015, 6.976, 14.234], [1.432, 10.459, 14.261], [-2.182, 10.679, 15.843], [-4.881, 7.193, 15.59], [1.724, 6.743, 15.89], [-1.71, 4.048, 15.643], [-0.248, 8.655, 15.998], [-3.3, 5.637, 16.769], [-0.74, 6.159, 16.913], [2.286, 9.228, 16.769], [-2.782, 8.185, 16.865], [0.289, 11.193, 16.858], [1.073, 3.839, 16.876], [4.62, 7.384, 16.851], [0.922, 7.629, 18.199], [-1.877, 4.106, 18.243], [-1.387, 9.831, 18.18], [-4.847, 7.089, 18.17]]}}], "notes_on_the_results": {"notes": ["the search could add or remove atoms at the chemical potentials given, as if from a reservoir, and the interface energy includes what that gained; had the two crystals been their only source, with pure elements left over, the same cells would give 0.91 J/m², or less if those elements reacted in turn"]}, "run_times": ["structure search with the learned potential PET-MAD, 2 runs (196 to 213 atoms): 1,064 to 1,074 s each on 16 vCPUs (AMD EPYC).", "r²SCAN relaxation in our DFT code, 2 runs (196 to 213 atoms): 417 to 588 s each on 16 vCPUs (Intel Xeon).", "r²SCAN single point in our DFT code (196 atoms): 1,109 s on 16 vCPUs (AMD EPYC).", "r²SCAN single point in our DFT code (213 atoms): 256 s on 16 vCPUs (AMD EPYC)."]}